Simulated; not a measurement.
{"formula": "KBS4O14", "space_group": "Cc", "property": "relaxed structure and formation energy", "method": {"name": "r²SCAN", "program": "dft", "known_error": "On oxides and halides in our tests, it missed measured formation enthalpies by 0.07 eV per atom and volumes by 1% on average. Its competing phases and elements may have used any of our builds. Put on one zero, their energies agreed within 0.13 meV per atom in nine of ten, but about one magnetic run in fifty ended in another state."}, "notes": ["The hull is built from a list of measured and predicted phases of these elements, in the same method. Most of those were relaxed by a learned potential and then loosely by DFT, which in a few left the potential's cell as it was.", "A label such as K1 counts that element's sites, in the structure's order.", "Our list of phases has no other structure of this formula, so none was compared.", "The gap in r²SCAN is typically 20 to 30% too narrow, by our tests."], "structure": {"cell": {"a": 11.512, "b": 14.755, "c": 13.786, "beta": 94.48}, "sites": [["K", "4a", 0.0008, 0.0144, 0.0005], ["K", "4a", 0.0871, 0.4684, 0.577], ["B", "4a", 0.2594, 0.237, 0.8075], ["B", "4a", 0.3086, 0.2175, 0.295], ["S", "4a", 0.1491, 0.0799, 0.7625], ["S", "4a", 0.1815, 0.2168, 0.4501], ["S", "4a", 0.227, 0.4086, 0.8488], ["S", "4a", 0.2828, 0.1575, 0.1159], ["S", "4a", 0.3185, 0.3443, 0.1559], ["S", "4a", 0.3717, 0.3566, 0.7017], ["S", "4a", 0.3901, 0.0894, 0.8233], ["S", "4a", 0.4309, 0.2027, 0.4608], ["O", "4a", 0.053, 0.0411, 0.8059], ["O", "4a", 0.122, 0.133, 0.435], ["O", "4a", 0.133, 0.2876, 0.5032], ["O", "4a", 0.134, 0.4266, 0.7777], ["O", "4a", 0.1558, 0.1811, 0.7893], ["O", "4a", 0.1643, 0.0659, 0.6625], ["O", "4a", 0.1971, 0.1097, 0.0572], ["O", "4a", 0.2201, 0.2561, 0.3545], ["O", "4a", 0.2273, 0.4048, 0.1755], ["O", "4a", 0.2317, 0.3078, 0.8772], ["O", "4a", 0.2444, 0.4619, 0.9345], ["O", "4a", 0.2536, 0.2634, 0.0913], ["O", "4a", 0.2546, 0.1537, 0.2231], ["O", "4a", 0.2627, 0.0401, 0.8274], ["O", "4a", 0.2868, 0.2779, 0.7138], ["O", "4a", 0.3072, 0.1901, 0.5088], ["O", "4a", 0.3296, 0.4081, 0.6188], ["O", "4a", 0.3504, 0.4177, 0.799], ["O", "4a", 0.3582, 0.1863, 0.8542], ["O", "4a", 0.3657, 0.2927, 0.2471], ["O", "4a", 0.398, 0.1693, 0.3561], ["O", "4a", 0.4034, 0.1423, 0.1068], ["O", "4a", 0.4146, 0.3747, 0.1063], ["O", "4a", 0.4223, 0.0868, 0.7261], ["O", "4a", 0.4586, 0.2967, 0.4623], ["O", "4a", 0.4594, 0.0486, 0.9006], ["O", "4a", 0.4901, 0.3304, 0.7138], ["O", "4a", 0.5067, 0.1388, 0.5089]], "relaxed_in": "r²SCAN", "before_relaxation": {"source": "a calculated one from the Materials Project", "space_group": "Cc", "cell": {"a": 11.783, "b": 15.107, "c": 14.102, "beta": 94.18}, "sites": [["K", "4a", 0, 0.0151, 0], ["K", "4a", 0.0848, 0.4697, 0.5789], ["B", "4a", 0.2624, 0.2358, 0.8063], ["B", "4a", 0.3071, 0.2168, 0.2948], ["S", "4a", 0.152, 0.0808, 0.7626], ["S", "4a", 0.1795, 0.2162, 0.4485], ["S", "4a", 0.2279, 0.4049, 0.8484], ["S", "4a", 0.2837, 0.1586, 0.1165], ["S", "4a", 0.3163, 0.3427, 0.1577], ["S", "4a", 0.3716, 0.3565, 0.7027], ["S", "4a", 0.3901, 0.0889, 0.8222], ["S", "4a", 0.4259, 0.2025, 0.4598], ["O", "4a", 0.0575, 0.0439, 0.8068], ["O", "4a", 0.1185, 0.1348, 0.436], ["O", "4a", 0.1342, 0.2875, 0.5002], ["O", "4a", 0.1357, 0.4229, 0.7796], ["O", "4a", 0.1603, 0.1809, 0.7881], ["O", "4a", 0.1658, 0.0661, 0.6641], ["O", "4a", 0.1982, 0.1124, 0.0597], ["O", "4a", 0.2179, 0.2529, 0.3532], ["O", "4a", 0.2253, 0.4011, 0.1766], ["O", "4a", 0.2348, 0.3052, 0.8755], ["O", "4a", 0.2451, 0.4565, 0.9332], ["O", "4a", 0.2538, 0.263, 0.0927], ["O", "4a", 0.2567, 0.1541, 0.2229], ["O", "4a", 0.2637, 0.0407, 0.8265], ["O", "4a", 0.2898, 0.2777, 0.7148], ["O", "4a", 0.303, 0.1887, 0.5063], ["O", "4a", 0.3281, 0.407, 0.6219], ["O", "4a", 0.3499, 0.4164, 0.7991], ["O", "4a", 0.359, 0.185, 0.8514], ["O", "4a", 0.3624, 0.2917, 0.2477], ["O", "4a", 0.3953, 0.1706, 0.3558], ["O", "4a", 0.402, 0.1436, 0.1057], ["O", "4a", 0.4113, 0.3731, 0.1094], ["O", "4a", 0.4235, 0.0848, 0.727], ["O", "4a", 0.4537, 0.2949, 0.4629], ["O", "4a", 0.4566, 0.0495, 0.8993], ["O", "4a", 0.4887, 0.3327, 0.7137], ["O", "4a", 0.4989, 0.139, 0.5072]]}}, "values": {"formation_energy_eV_per_atom": -1.542, "energy_above_hull_meV_per_atom": 0, "cohesive_energy_eV_per_atom": 4.47, "band_gap_eV": 6.59, "gap_is_direct": false, "least_direct_gap_eV": 6.6, "density_g_per_cm3": 2.29, "volume_Å3_per_atom": 14.59, "magnetic_order": "none", "dimensions_of_bonding": 3, "is_polar": true, "nearest_neighbours_Å": {"S–O": 1.41, "B–O": 1.46, "K–O": 2.72}, "neighbours": {"K1": "8 O at 2.72 to 3.12 Å [1 more O at 3.46 Å]", "K2": "9 O (8 at 2.73 to 2.96 and 1 at 3.39 Å) [1 more O at 4.01 Å]", "B1 and B2": "4 O at 1.46 to 1.48 Å", "S1, S2, S3, S4, S5, S6, S7 and S8": "4 O at 1.41 to 1.65 Å", "O1, O2, O3, O4, O6, O7, O9, O22, O23, O25, O26 and O28": "1 S at 1.41 to 1.42 Å and 1 K at 2.72 to 3.05 Å", "O5, O8, O10, O13, O15, O19, O20 and O21": "1 B at 1.46 to 1.48 Å and 1 S at 1.53 to 1.54 Å (B–O–S 120 to 128°)", "O11 and O17": "1 S at 1.42 to 1.43 Å and 2 K at 2.89 to 3.12 Å", "O12, O14, O16 and O18": "2 S at 1.63 to 1.65 Å (119 to 122° apart)", "O24": "1 S at 1.42 Å and 1 K at 3.39 Å", "O27": "1 S at 1.41 Å"}, "lowest_mixture_of_other_formulas": [{"formula": "KBS2O8", "space_group": "P4/ncc", "share_of_atoms": 0.6, "formation_energy_eV_per_atom": -1.809, "structure_is_from": "the Materials Project"}, {"formula": "SO3", "space_group": "P2_1/c", "share_of_atoms": 0.4, "formation_energy_eV_per_atom": -1.117, "structure_is_from": "the Materials Project"}], "energy_above_that_mixture_meV_per_atom": -9}, "notes_on_the_results": {"notes": ["DFT reaches this structure both by itself and after a learned potential has taken the relaxation's first steps. No distortion of lower symmetry was looked for, except any that an order of spins or orbitals brings, so the crystal may be unstable against one.", "Through its 4 O, each B shares corners with 4 S. Through its 4 O, each S shares corners with 1 B and 1 S (S–O–S 119 to 122°). That count leaves out K.", "The formation energy is relative to bcc K, α-rhombohedral B, orthorhombic S₈ and O₂ molecules.", "The relaxed crystal is itself among the listed phases, one from the Materials Project, and the Materials Project or the COD lists a sample in its space group.", "No moments survive from a start with parallel spins.", "The band gap is indirect, from the zone-boundary point k = (0.5, 0.5, −0.5) to Γ. The least direct gap lies at Γ. Here k is in the reciprocal axes of the conventional cell."]}, "run_times": {"relaxation_and_ground_state": ["The learned potential PET-MAD, first guess at the structure, which DFT may not use (80 atoms): 33 s on 4 vCPUs (Intel Xeon).", "r²SCAN single point, 3 runs (80 atoms): from 29 s to 59 s (both of those: 8 k-points, spin-polarised) on 16 vCPUs, summing to 2.1 min.", "r²SCAN relaxation, 2 runs (80 atoms): 44 s (8 k-points, 9 steps) and 62 s (9 k-points, 12 steps) on 16 vCPUs.", "r²SCAN single point with band energies, 2 runs (80 atoms, 8 k-points): 38 s (bands at 27 k-points) and 52 s (bands at 35 k-points) on 16 vCPUs (AMD EPYC).", "Together these used 88 vCPU-minutes."]}}